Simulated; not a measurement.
{"formula": "BaPdPtGa", "space_group": "R3m", "property": "Bader charges", "method": {"name": "r²SCAN, with Bader's analysis of the density", "program": "our DFT code", "known_error": "In our tests on over 100 crystals, our DFT code's and VASP's mean charges of an element differed by 0.01 e in the median, and by about 0.3 e at most, in perchlorates, where our DFT code's match a calculation with all the electrons."}, "notes": ["A Bader charge is not an oxidation state: in a salt it's usually smaller, and in an alloy it also counts how the atoms share the space.", "Our own script averages the atoms' charges, and gives any maximum of the density on a bond between two like atoms of a non-metal or metalloid to those atoms.", "Electrons between the atoms, as in an electride, count as an atom's unless the density has a maximum there.", "The values leave out spin–orbit coupling."], "values": {"mean_charges_e": {"Ba": 1.29, "Pd": -0.6, "Pt": -1.09, "Ga": 0.41}, "mean_basin_volumes_Å3": {"Ba": 27.8, "Pd": 22.9, "Pt": 26.3, "Ga": 17.3}}, "structure": {"cell": {"a": 4.406, "c": 16.836}, "sites": [["Ba", "3a", 0, 0, 0], ["Pd", "3a", 0, 0, 0.1961], ["Pt", "3a", 0, 0, 0.8016], ["Ga", "3a", 0, 0, 0.4941]], "relaxed_in": "r²SCAN", "starting_structure": "a calculated one from the Alexandria database"}, "ground_state": {"method": "r²SCAN", "program": "our DFT code", "energy_above_hull_meV_per_atom": 42, "magnetic_order": "none"}, "run_times": {"this_property": ["Our DFT code, r²SCAN single point with Bader charges (4 atoms, 2,560 k-points): 37 s on 4 vCPUs (AMD EPYC)."]}}